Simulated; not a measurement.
{"formula": "Sc2Zn5In", "space_group": "Cmcm", "property": "relaxed structure and formation energy", "method": {"name": "r²SCAN", "program": "dft", "known_error": "On alloys and other crystals with few anions or none in our tests, it missed measured formation enthalpies by 0.05 eV per atom and volumes by 1.5% on average. Its competing phases and elements may have used any of our builds. Put on one zero, their energies agreed within 0.13 meV per atom in nine of ten, but about one magnetic run in fifty ended in another state."}, "notes": ["The hull is built from a list of measured and predicted phases of these elements, in the same method. Most of those were relaxed by a learned potential and then loosely by DFT, which in a few left the potential's cell as it was.", "In our tests the cohesive energies of 22 transition metals missed by 0.4 eV per atom on average, and a compound carries its elements' errors in proportion.", "The states at the Fermi level are averaged over about 0.1 eV.", "A label such as Sc1 counts that element's sites, in the structure's order.", "The formation energy is relative to hcp Sc (ferromagnetic in r²SCAN, unlike the real metal; the moments lower that metal by about 40 meV per Sc atom), hcp Zn and tetragonal In.", "Our list of phases has no other structure of this formula, so none was compared."], "structure": {"cell": {"a": 4.078, "b": 15.615, "c": 8.942}, "sites": [["Sc", "4a", 0, 0, 0], ["Sc", "4c", 0, 0.1932, 0.25], ["Zn", "4c", 0, 0.3783, 0.25], ["Zn", "8f", 0, 0.1957, 0.6058], ["Zn", "8f", 0, 0.3539, 0.5216], ["In", "4c", 0, 0.543, 0.25]], "relaxed_in": "r²SCAN", "before_relaxation": {"source": "a calculated one from the Alexandria database", "space_group": "Cmcm", "cell": {"a": 3.904, "b": 16.269, "c": 9.197}, "sites": [["Sc", "4a", 0, 0, 0], ["Sc", "4c", 0, 0.1885, 0.25], ["Zn", "4c", 0, 0.3742, 0.25], ["Zn", "8f", 0, 0.2051, 0.6006], ["Zn", "8f", 0, 0.3612, 0.5252], ["In", "4c", 0, 0.5358, 0.25]]}}, "values": {"formation_energy_eV_per_atom": -0.316, "energy_above_hull_meV_per_atom": 58, "cohesive_energy_eV_per_atom": 2.54, "band_gap_eV": 0.0, "states_at_fermi_level_per_eV_per_atom": 0.49, "unenhanced_sommerfeld_coefficient_mJ_per_K2_per_mol_of_atoms": 1.15, "density_g_per_cm3": 6.2, "volume_Å3_per_atom": 17.8, "magnetic_order": "none", "dimensions_of_bonding": 3, "is_polar": false, "nearest_neighbours_Å": {"Zn–Zn": 2.46, "Zn–In": 2.57, "Sc–Zn": 2.89}, "neighbours": {"Sc1": "6 Zn (4 at 3.07 and 2 at 3.20 Å) and 4 In at 3.10 Å", "Sc2": "11 Zn at 2.89 to 3.18 Å and 2 In at 3.11 Å", "Zn1": "6 Zn (2 at 2.46 and 4 at 2.68 Å), 1 In at 2.57 Å and 1 Sc at 2.89 Å", "Zn2": "6 Zn (2 at 2.46, 2 at 2.58 and 2 at 2.68 Å) and 4 Sc (2 at 2.97, 1 at 3.18 and 1 at 3.20 Å)", "Zn3": "4 Zn (3 at 2.46 and 1 at 2.58 Å), 1 In at 2.60 Å and 4 Sc (2 at 2.98 and 2 at 3.07 Å)", "In": "3 Zn (1 at 2.57 and 2 at 2.60 Å) and 6 Sc (4 at 3.10 and 2 at 3.11 Å)"}, "shortest_distances_of_other_pairs_Å": {"Sc–Sc": 3.76}, "lowest_mixture_of_other_formulas": [{"formula": "ScZnIn", "space_group": "P6_3mc", "share_of_atoms": 0.375, "formation_energy_eV_per_atom": -0.479, "structure_is_from": "OQMD"}, {"formula": "ScZn3", "space_group": "Pnma", "share_of_atoms": 0.312, "formation_energy_eV_per_atom": -0.359, "structure_is_by_analogy": true}, {"formula": "Sc3Zn17", "space_group": "Im-3", "share_of_atoms": 0.312, "formation_energy_eV_per_atom": -0.263, "structure_is_from": "the Materials Project"}], "energy_above_that_mixture_meV_per_atom": 58}, "notes_on_the_results": {"notes": ["DFT reaches this structure both by itself and after a learned potential has taken the relaxation's first steps. No distortion of lower symmetry was looked for, except any that an order of spins or orbitals brings, so the crystal may be unstable against one.", "No lower state came from starting with parallel or opposed spins."]}, "run_times": {"relaxation_and_ground_state": ["The learned potential PET-MAD, first guess at the structure, which DFT may not use (16 atoms): 11 s on 4 vCPUs (AMD EPYC).", "r²SCAN single point, 4 runs (16 atoms): from 29 s (144 k-points, light settings) to 53 s (40 k-points, spin-polarised) on 4 vCPUs (Intel Xeon), summing to 2.5 min.", "r²SCAN single point, 9 runs: from 10 s (16 atoms, 108 k-points, spin-polarised, light settings) to 31 s (16 atoms, 400 k-points) on 16 vCPUs (Intel Xeon), summing to 2.8 min.", "r²SCAN relaxation, 3 runs (16 atoms): from 12 s (81 k-points, 5 steps) to 29 s (160 k-points, 9 steps) on 16 vCPUs (Intel Xeon), summing to 61 s.", "r²SCAN single point with band energies (16 atoms, 192 k-points, bands at 168 k-points): 20 s on 16 vCPUs (Intel Xeon).", "Together these used 77 vCPU-minutes."]}}